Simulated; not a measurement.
{"formula": "BiIn3S6", "space_group": "P2_1/m", "property": "Seebeck coefficient against doping and temperature", "of": {"carriers": "holes"}, "method": {"name": "Boltzmann equation at a constant relaxation time, on HSE06's bands with spin–orbit coupling, as our own script fitted them to its levels and r²SCAN's", "program": "The DFT code and BoltzTraP2 26.3.1", "known_error": "In our only tests with gaps over 1 eV in r²SCAN, on three oxides and TiCoSb, whose gaps reach 2.2 eV, it fell short of all 14 measured coefficients, typically by a third."}, "notes": ["BoltzTraP2 interpolated the bands from 229 k-points that symmetry leaves distinct, and misses further points near the edges by about 2 meV.", "Each mass is that of one parabolic band with as many holes and the same conductivity or Seebeck coefficient.", "The values without an axis are for grains of all orientations side by side. In so low a symmetry the axes are the conductivity's principal ones, which are found anew at each doping and temperature.", "While one sign of carrier conducts, the coefficient depends on how the relaxation time changes with energy, and not on its length. The second set of values has scattering in proportion to the density of states, which in doped crystals missed measurements by more, nearly always falling short, and sometimes had the wrong sign.", "Doping only moves the Fermi level in the static crystal's bands, which is crude at 10²¹ per cm³. Phonon drag and polarons are left out, and whether the crystal can be so doped or so heated isn't calculated.", "The remaining notes are on the crystal's structure and ground state.", "Without spin–orbit coupling, the gap in r²SCAN+rVV10 of a compound of Pb, Bi or Po can be far wider than the real one, as it is in PbTe and Bi₂Te₃.", "With spin–orbit coupling a gap in r²SCAN+rVV10 is usually too narrow, so it needn't be nearer the real one than the gap without."], "caution": "Some of these results are doubtful; see the notes after them.", "structure": {"cell": {"a": 10.711, "b": 3.869, "c": 12.47, "beta": 116.81}, "sites": [["Bi", "2e", 0.1004, 0.25, 0.4104], ["In", "2e", 0.2775, 0.25, 0.7884], ["In", "2e", 0.4703, 0.25, 0.3624], ["In", "2e", 0.8807, 0.25, 0.0341], ["S", "2e", 0.0267, 0.25, 0.763], ["S", "2e", 0.1518, 0.25, 0.1072], ["S", "2e", 0.4869, 0.25, 0.7484], ["S", "2e", 0.6606, 0.25, 0.5795], ["S", "2e", 0.664, 0.25, 0.0651], ["S", "2e", 0.8494, 0.25, 0.4053]], "relaxed_in": "r²SCAN+rVV10", "starting_structure": "a calculated one from the Alexandria database"}, "values": {"net_doping_per_cm3": [1e+18, 1e+19, 1e+20, 1e+21], "seebeck_coefficient_microvolt_per_K": {"300 K": [599, 400, 202, 33], "600 K": [668, 470, 273, 112], "900 K": [732, 534, 338, 166]}, "seebeck_coefficient_with_scattering_by_density_of_states_microvolt_per_K": {"300 K": [573, 375, 176, -13], "600 K": [624, 425, 226, 36], "900 K": [669, 470, 272, 85]}, "seebeck_coefficient_by_axis_microvolt_per_K": {"best conducting": {"300 K": [589, 391, 193, 56], "600 K": [690, 492, 295, 130], "900 K": [752, 554, 358, 179]}, "second": {"300 K": [610, 412, 214, 12], "600 K": [653, 454, 257, 92], "900 K": [714, 516, 319, 148]}, "third": {"300 K": [600, 401, 199, 12], "600 K": [657, 459, 261, 102], "900 K": [724, 526, 330, 162]}}, "conductivity_over_relaxation_time_1e18_per_ohm_m_s": {"300 K": [0.013, 0.13, 1.3, 7.7], "600 K": [0.01, 0.1, 1.0, 7.1], "900 K": [0.0079, 0.079, 0.77, 6.3]}, "conductivity_over_relaxation_time_by_axis_1e18_per_ohm_m_s": {"best conducting": {"300 K": [0.016, 0.16, 1.6, 11], "600 K": [0.012, 0.12, 1.2, 9.9], "900 K": [0.01, 0.1, 1.0, 8.8]}, "second": {"300 K": [0.013, 0.13, 1.4, 7.4], "600 K": [0.012, 0.12, 1.1, 6.8], "900 K": [0.0081, 0.081, 0.78, 5.9]}, "third": {"300 K": [0.01, 0.1, 1.0, 4.8], "600 K": [0.0077, 0.077, 0.74, 4.7], "900 K": [0.0056, 0.055, 0.54, 4.2]}}, "fermi_level_below_the_valence_band_top_eV": {"300 K": [-0.12, -0.06, 0.0, 0.14], "600 K": [-0.3, -0.18, -0.05, 0.11], "900 K": [-0.5, -0.32, -0.14, 0.07]}, "conductivity_mass_in_electron_masses": {"300 K": [2.1, 2.1, 2.1, 3.7], "600 K": [2.7, 2.7, 2.8, 3.9], "900 K": [3.5, 3.6, 3.6, 4.5]}, "seebeck_mass_in_electron_masses": {"300 K": [2.3, 2.2, 2.1, 1.1], "600 K": [1.9, 1.9, 1.9, 2.1], "900 K": [2.1, 2.1, 2.1, 2.4]}, "highest_power_factor_over_relaxation_time_1e10_W_per_m_K2_s": {"300 K": 5.5, "600 K": 9.5, "900 K": 17}, "doping_at_that_power_factor_per_cm3": {"300 K": 1e+20, "600 K": 4e+20, "900 K": 1e+21}, "seebeck_coefficient_at_that_power_factor_microvolt_per_K": {"300 K": 175, "600 K": 171, "900 K": 166}, "gap_of_these_bands_eV": 1.97}, "ground_state": {"method": "r²SCAN+rVV10", "program": "dft", "energy_above_hull_meV_per_atom": 25, "magnetic_order": "none"}, "notes_on_the_results": {"notes": ["The bands are r²SCAN's, corrected by a fit to HSE06's own levels at 36 k-points. Near the edges the fit misses a point that is left out of it by about 8 meV, on average.", "The bands have a gap of 1.97 eV, against a gap of 1.57 eV in r²SCAN with spin–orbit coupling.", "Within 0.3 eV of their top, the valence bands have maxima at Γ (one valley), at a point near k = (0, 0.21, 0) (2 valleys, 0.19 eV lower), at a point near k = (0.35, 0.11, 0.17) (2 valleys, 0.20 eV lower), at the zone-boundary point k = (0, 0.5, 0.5) (one valley, 0.28 eV lower) and further off at other points. Here k is in the reciprocal axes of the conventional cell. Valleys with a barrier of under 15 meV between them count as one.", "The highest power factor is sought among the dopings of 10¹⁷ to 10²¹ per cm³ that give the coefficient the carriers' own sign, and leave the Fermi level within 0.5 eV of the gap. At 900 K it is still rising at one of those limits."]}, "run_times": {"this_property": ["r²SCAN single point (20 atoms, 18 k-points): 11 s on 4 vCPUs (AMD EPYC).", "r²SCAN single point (20 atoms, 84 k-points): 10 s on 16 vCPUs (AMD EPYC).", "r²SCAN single point with band energies, 3 runs (20 atoms, 18 k-points): from 8 s (bands at 28 k-points) to 13 s (bands at 72 k-points) on 16 vCPUs (AMD EPYC), summing to 32 s.", "r²SCAN+SOC single point with band energies, 7 runs (20 atoms, 18 k-points): from 14 s (bands at 6 k-points) to 54 s (bands at 61 k-points) on 16 vCPUs (AMD EPYC), summing to 4.2 min.", "Gaussian-process model of a hybrid's correction to the bands, 3 runs: 1 to 3 s each on 4 vCPUs (AMD EPYC), summing to 6 s.", "HSE06+SOC single point with band energies, 5 runs (20 atoms, 15 k-points, bands at 6 k-points, light settings): 85 s to 2.2 min each on 32 vCPUs (AMD EPYC), summing to 9.2 min.", "BoltzTraP2, band interpolation and Boltzmann transport (20 atoms, 19 bands, 229 irreducible k-points): 5 s on 4 vCPUs (AMD EPYC).", "BoltzTraP2, band interpolation and search for valleys (20 atoms, 19 bands, 229 irreducible k-points): 3 s on 4 vCPUs (AMD EPYC).", "Together these used 6.3 vCPU-hours."]}}